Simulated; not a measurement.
{"title": "Dissociative adsorption, on bare GaN(10-10): NH₃ dissociates at a bond to H", "sort": "dissociative adsorption", "process": "Steps of this sort occur in chemical vapour and atomic layer deposition. These molecules and this surface are one of many combinations that were calculated for comparison, and need not be a working process.", "equation": "NH₃ → NH₂* + H*", "notation": "A star marks what is bound to the surface.", "surface": "bare GaN(10-10)", "molecules": ["NH₃, ammonia"], "series": [{"series": "on several surfaces: NH₃ dissociates at a bond to H", "what_changes": "the surface", "here": "bare GaN(10-10)"}, {"series": "on bare GaN(10-10): HY dissociates at a bond to H", "what_changes": "the molecule HY", "here": "NH₃"}], "method": {"slab": "The slab was cut from the bulk crystal, with 4 bilayers and a bare, relaxed back. The lowest 2 are held. The cell has r²SCAN+rVV10's own lattice constants. For this record DFT relaxed all but the 48 held atoms of the slab's 96 (Ga₄₈N₄₈), in a periodic cell of 10.85 by 10.35 Å at 118° (0.99 nm²) that is 25 Å high.", "dft": "Plane-wave PAW DFT in our DFT code, with a cutoff of 510 eV (around which the plane waves fade out), the Γ point alone, Gaussian smearing of 0.01 eV and a dipole correction. Each gas is one molecule in a box, at the same cutoff. Structures were converged on r²SCAN+rVV10's own forces, to 0.03 eV/Å unless a doubt says otherwise, by our optimiser, in which a learned potential only chooses the next point. Each energy is then a single point with a search for lower electronic states, magnetic ones included. The values in HSE06-D3(BJ), rev-vdW-DF2, RPBE and ωB97M-V are such single points on r²SCAN+rVV10's structures, and not those methods' own minima or saddles. RPBE has no dispersion term, so can put a state that dispersion binds, as it does a large adsorbed molecule, far too high.", "search": "Paths were searched with the potential PET-MAD (PET-MAD-S 1.6, learned from r²SCAN without spin), with D3(BJ) added. From 4 choices of reacting atoms it relaxed 190 poses with the bonds half made, tried to climb from 9 of them to saddles, and drove the bonds from 20 other starts, and found 28 paths, repeats included. The choices were of these sorts: with the molecule's H brought to an N atom bonded to three Ga, and its N to a Ga atom bonded to three N, across the bond between those; with the molecule's H brought to an N atom bonded to three Ga, and its N to a Ga atom bonded to three N; with the molecule's H brought to an N atom bonded to four Ga, and its N to a Ga atom bonded to three N, across the bond between those. A second learned potential made 132 further searches for saddles and relaxed 200 poses of the adsorbed gas. 3 of the lowest paths were then tried in DFT. The record gives one that runs downhill from the gas if there is one, and otherwise the lowest, preferring those without side reactions. Each saddle has a negative curvature in DFT, and was followed down on both sides. A lower path, or another reaction altogether, may exist. Any barrier between the gas and the path's start wasn't searched for in DFT.", "zero_point_terms": "They are harmonic, from the vibrations of 12 atoms at and around the reacting bonds, with all the others held. Each is for r²SCAN+rVV10's own states, and needn't suit a method whose value is between others.", "warnings": "The optimiser's points go through the program's interface for dynamics, which can warn of a trajectory's energy whenever the search jumps to an unrelated structure. A real change of electronic state at a given structure shows against its single point, and is then listed as a doubt."}, "known_errors": ["This sort of step missed our check against measurements. Against 2 measured activation energies of water's and methanol's sticking on Si(001), with zero-point terms added, r²SCAN+rVV10 was off by 0.45 eV on average (123% of their mean size), and too low in each. On the same structures the error was 0.27 eV (74%) in HSE06-D3(BJ), 0.33 eV (92%) in rev-vdW-DF2, 0.15 eV (40%) in RPBE. An apparent activation energy of sticking is only a rough measure of the saddle's energy from the gas. No precursor was checked.", "In 97 random steps of this kind, searched with one potential, a second search with twice the tries found a path more than 0.1 eV lower, or one with no barrier, in 16, where barriers averaged 0.9 eV. Three slower ones hadn't ended, and neither search can find a mechanism that wasn't among its routes.", "On our structures, mostly of non-metals, VASP's single points repeated 133 of r²SCAN+rVV10's barriers to 0.008 eV on average (1% of their mean size), and 159 reaction energies to 0.012 eV (1%). A finer k-mesh moved such values by under 0.01 eV on average (under 1%), and by 0.17 eV at most.", "Energies are electronic ones, extrapolated to no smearing, with no zero-point, thermal or entropy terms and no spin–orbit coupling. They hold for this slab and coverage, and the slab's size wasn't varied for this case."], "reacting_bonds": {"site_and_mechanism": "with the molecule's H brought to an N atom bonded to three Ga, and its N to a Ga atom bonded to three N", "bonds_to_form": ["H98–N93", "N97–Ga88"], "bonds_to_break": ["H98–N97"]}, "outcome": "One saddle was found on the path.", "values": [{"quantity": "barrier", "definition": "The energy of the saddle less that of the path's start.", "eV": {"r²SCAN+rVV10": 0.2, "HSE06-D3(BJ)": 0.21, "rev-vdW-DF2": 0.18, "RPBE": 0.2, "ωB97M-V": 0.29}, "agreement": "The slab's 4 methods with dispersion span 0.11 eV, or 55% of r²SCAN+rVV10's value.", "zero_point_term_to_add_eV": {"r²SCAN+rVV10": -0.14}}, {"quantity": "saddle's energy from the gas", "definition": "The energy of the saddle less that of the reactants apart. It's negative where the saddle lies below the gas's level.", "eV": {"r²SCAN+rVV10": -1.44, "HSE06-D3(BJ)": -1.41, "rev-vdW-DF2": -1.3, "RPBE": -0.82, "ωB97M-V": -1.31}, "agreement": "The slab's 4 methods with dispersion agree on the sign, and span 0.14 eV, or 10% of r²SCAN+rVV10's value. RPBE, without dispersion, has the same sign as r²SCAN+rVV10.", "zero_point_term_to_add_eV": {"r²SCAN+rVV10": -0.02}}, {"quantity": "reverse barrier", "definition": "The energy of the saddle less that of the path's end.", "eV": {"r²SCAN+rVV10": 0.23, "HSE06-D3(BJ)": 0.28, "rev-vdW-DF2": 0.2, "RPBE": 0.26, "ωB97M-V": 0.38}, "agreement": "The slab's 4 methods with dispersion span 0.18 eV, or 78% of r²SCAN+rVV10's value.", "zero_point_term_to_add_eV": {"r²SCAN+rVV10": -0.09}}, {"quantity": "adsorption energy", "definition": "The energy of the path's start less that of the reactants apart. It's negative where the gas binds, before it reacts. Only places near the reacting sites were searched.", "eV": {"r²SCAN+rVV10": -1.64, "HSE06-D3(BJ)": -1.62, "rev-vdW-DF2": -1.49, "RPBE": -1.02, "ωB97M-V": -1.6}, "agreement": "The slab's 4 methods with dispersion agree on the sign, and span 0.15 eV, or 9% of r²SCAN+rVV10's value. RPBE, without dispersion, has the same sign as r²SCAN+rVV10.", "zero_point_term_to_add_eV": {"r²SCAN+rVV10": 0.12}}, {"quantity": "reaction energy", "definition": "The energy of the path's end less that of the reactants apart. It's negative where the step releases energy. The product is the minimum in which this path ends, and may not be the lowest.", "eV": {"r²SCAN+rVV10": -1.67, "HSE06-D3(BJ)": -1.69, "rev-vdW-DF2": -1.51, "RPBE": -1.08, "ωB97M-V": -1.69}, "agreement": "The slab's 4 methods with dispersion agree on the sign, and span 0.18 eV, or 11% of r²SCAN+rVV10's value. RPBE, without dispersion, has the same sign as r²SCAN+rVV10.", "zero_point_term_to_add_eV": {"r²SCAN+rVV10": 0.06}}, {"quantity": "reaction energy to the lowest product found", "definition": "The same equation's energy, to the lowest product of a separate search over sites and conformers, which a learned potential proposed and DFT relaxed. No path to that product was calculated. This case's series take this value. Its route or site, before it relaxed: with the molecule's H brought to an N atom bonded to three Ga, and its N to a Ga atom bonded to three N. In it Ga89 is bonded to N95, N83, N80 and N97; N93 is bonded to H98, Ga76, Ga87 and Ga78; N97 is bonded to H100, H99, Ga87 and Ga89; H98 is bonded to N93.", "eV": {"r²SCAN+rVV10": -2.14, "HSE06-D3(BJ)": -2.11, "rev-vdW-DF2": -1.97, "RPBE": -1.52, "ωB97M-V": -2.15}, "agreement": "The slab's 4 methods with dispersion agree on the sign, and span 0.18 eV, or 8% of r²SCAN+rVV10's value. RPBE, without dispersion, has the same sign as r²SCAN+rVV10."}], "rate_constants": {"about": "log₁₀ of rates in s⁻¹ over one saddle at one site, by harmonic transition-state theory. Each takes its method's energies, and r²SCAN+rVV10's quantum vibrations of the atoms that the zero-point terms cover, with those under 50 cm⁻¹ raised to that. The spread is that of the methods with dispersion. It isn't the whole error, since tunnelling, other paths, anharmonic motion and the other atoms' entropy are left out. None is given where a barrier is too low for the theory, or from a molecule that the method binds by under 3kT. They haven't been checked against measurements, and aren't rates of growth or etching.", "tables": [{"of": "From the path's start over the saddle. The molecule can desorb instead, so this doesn't rank gases by how readily they react.", "rates": [{"celsius": 100, "log10_per_second": {"r²SCAN+rVV10": 11.7, "HSE06-D3(BJ)": 11.6, "rev-vdW-DF2": 11.9, "RPBE": 11.6, "ωB97M-V": 10.5}, "spread_in_decades": 1.4}, {"celsius": 200, "log10_per_second": {"r²SCAN+rVV10": 11.9, "HSE06-D3(BJ)": 11.8, "rev-vdW-DF2": 12.1, "RPBE": 11.9, "ωB97M-V": 10.9}, "spread_in_decades": 1.2}, {"celsius": 300, "log10_per_second": {"r²SCAN+rVV10": 12.0, "HSE06-D3(BJ)": 12.0, "rev-vdW-DF2": null, "RPBE": 12.0, "ωB97M-V": 11.3}}, {"celsius": 400, "log10_per_second": {"r²SCAN+rVV10": 12.1, "HSE06-D3(BJ)": 12.1, "rev-vdW-DF2": null, "RPBE": 12.1, "ωB97M-V": 11.5}}]}, {"of": "Backwards from the path's end over the saddle.", "rates": [{"celsius": 100, "log10_per_second": {"r²SCAN+rVV10": 10.4, "HSE06-D3(BJ)": 9.8, "rev-vdW-DF2": 10.8, "RPBE": 10.0, "ωB97M-V": 8.3}, "spread_in_decades": 2.5}, {"celsius": 200, "log10_per_second": {"r²SCAN+rVV10": 10.8, "HSE06-D3(BJ)": 10.3, "rev-vdW-DF2": 11.1, "RPBE": 10.5, "ωB97M-V": 9.2}, "spread_in_decades": 1.9}, {"celsius": 300, "log10_per_second": {"r²SCAN+rVV10": 11.1, "HSE06-D3(BJ)": 10.7, "rev-vdW-DF2": 11.3, "RPBE": 10.8, "ωB97M-V": 9.7}, "spread_in_decades": 1.6}, {"celsius": 400, "log10_per_second": {"r²SCAN+rVV10": 11.3, "HSE06-D3(BJ)": 11.0, "rev-vdW-DF2": 11.5, "RPBE": 11.1, "ωB97M-V": 10.1}, "spread_in_decades": 1.4}]}]}, "states": {"about": "All of these are r²SCAN+rVV10's, unless a key names another method. An atom's number is its place in the cell, and a bonded neighbour is any atom within about 1.3 times the sum of the covalent radii, which at a saddle can be a mere contact. Energies count from the surface before the step, with any arriving gas far away. An imaginary wavenumber is from DFT's curvature along a direction that the optimiser's model gave, so its size is a lower limit. Stiff vibrations are the harmonic ones above 1300 cm⁻¹, of the atoms around the reacting bonds alone. A slab's gap and edges are those of the whole thin slab at its k-points, surface states and underside included, so they aren't the material's own. Where a molecule has no bound empty level, its LUMO is a state of its box. The dipole is the whole cell's, and is positive where its positive end is on top.", "in_order": [{"state": "the surface before the step", "is": "a minimum", "bonded_neighbours_Å": {"Ga88": "N94 1.81, N84 1.90, N82 1.90", "N93": "Ga87 1.81, Ga78 1.88, Ga76 1.88"}, "bader_charges_e": {"Ga88": 1.56, "N93": -1.59}, "gap_eV": {"r²SCAN+rVV10": 1.96, "HSE06-D3(BJ)": 2.84}, "band_edges_from_the_vacuum_eV": {"r²SCAN+rVV10": {"highest_filled": -5.85, "lowest_empty": -3.89}, "HSE06-D3(BJ)": {"highest_filled": -6.27, "lowest_empty": -3.43}}, "dipole_e_Å": 0.0}, {"state": "the arriving gas", "is": "a molecule of NH₃", "lengths_Å": {"H98–N97": 1.01}, "stiff_vibrations_per_cm": [1669, 1671, 3472, 3592, 3593], "bonded_neighbours_Å": {"N97": "H99 1.01, H98 1.01, H100 1.01", "H98": "N97 1.01"}, "bader_charges_e": {"N97": -1.05, "H98": 0.35}, "homo_lumo_gap_eV": {"r²SCAN+rVV10": 6.23, "HSE06-D3(BJ)": 6.76}}, {"state": "the path's start", "is": "a minimum", "energy_eV": -1.64, "lengths_Å": {"H98–N93": 1.88, "N97–Ga88": 2.05, "H98–N97": 1.05}, "stiff_vibrations_per_cm": [1622, 1664, 2888, 3501, 3573], "bonded_neighbours_Å": {"Ga88": "N94 1.84, N82 1.95, N84 1.95, N97 2.05", "N93": "Ga87 1.82, Ga78 1.91, Ga76 1.91", "N97": "H100 1.01, H99 1.01, H98 1.05, Ga88 2.05", "H98": "N97 1.05"}, "bader_charges_e": {"Ga88": 1.67, "N93": -1.61, "N97": -1.18, "H98": 0.49, "sum over the atoms from the gas": 0.11}, "gap_eV": {"r²SCAN+rVV10": 1.95, "HSE06-D3(BJ)": 2.83}, "dipole_e_Å": 0.5}, {"state": "the saddle", "is": "a saddle", "energy_eV": -1.44, "lengths_Å": {"H98–N93": 1.29, "N97–Ga88": 1.97, "H98–N97": 1.33}, "angles_deg": {"N97–H98–N93": 160, "H98–N97–Ga88": 100}, "imaginary_wavenumber_per_cm": 1106, "stiff_vibrations_per_cm": [1468, 1524, 1591, 3481, 3560], "bonded_neighbours_Å": {"Ga88": "N94 1.86, N97 1.97, N82 1.98, N84 1.98", "N93": "H98 1.29, Ga87 1.85, Ga78 1.95, Ga76 1.95", "N97": "H100 1.02, H99 1.02, H98 1.33, Ga88 1.97", "H98": "N93 1.29, N97 1.33"}, "bader_charges_e": {"Ga88": 1.68, "N93": -1.59, "N97": -1.24, "H98": 0.51, "sum over the atoms from the gas": 0.01}, "gap_eV": {"r²SCAN+rVV10": 1.81, "HSE06-D3(BJ)": 2.69}, "dipole_e_Å": 0.31}, {"state": "the path's end", "is": "a minimum", "energy_eV": -1.67, "lengths_Å": {"H98–N93": 1.04, "N97–Ga88": 1.9, "H98–N97": 2.04}, "stiff_vibrations_per_cm": [1572, 3148, 3468, 3544], "bonded_neighbours_Å": {"Ga88": "N94 1.88, N97 1.90, N84 2.01, N82 2.01", "N93": "H98 1.04, Ga87 1.87, Ga78 1.97, Ga76 1.97", "N97": "H99 1.02, H100 1.02, Ga88 1.90", "H98": "N93 1.04"}, "bader_charges_e": {"Ga88": 1.68, "N93": -1.53, "N97": -1.27, "H98": 0.46, "sum over the atoms from the gas": -0.12}, "gap_eV": {"r²SCAN+rVV10": 1.63, "HSE06-D3(BJ)": 2.51}, "dipole_e_Å": 0.14}]}, "structures": {"about": "Positions in Å of the reacting groups and the atoms that hold them, with the vacuum along +z. The slab is periodic in its plane, so two bonded atoms may be printed a cell apart. The minima and saddles are r²SCAN+rVV10's.", "the path's start": "Ga76 2.78 1.51 14.30; Ga78 5.59 3.04 14.30; N82 1.87 3.23 14.24; N84 4.65 4.73 14.24; Ga87 5.34 0.14 14.87; Ga88 2.90 4.65 15.09; N93 4.48 1.73 15.15; N94 2.02 6.27 15.16; N97 3.40 3.73 16.85; H98 3.87 2.85 16.52; H99 4.04 4.27 17.42; H100 2.60 3.49 17.43", "the saddle": "Ga76 2.75 1.51 14.27; Ga78 5.61 3.06 14.27; N82 1.87 3.23 14.23; N84 4.65 4.74 14.23; Ga87 5.35 0.14 14.89; Ga88 2.92 4.61 15.18; N93 4.48 1.74 15.14; N94 2.03 6.24 15.17; N97 3.50 3.54 16.73; H98 4.06 2.50 16.10; H99 4.17 4.01 17.33; H100 2.74 3.23 17.33", "the path's end": "Ga76 2.73 1.52 14.27; Ga78 5.61 3.09 14.27; N82 1.88 3.24 14.24; N84 4.64 4.74 14.24; Ga87 5.39 0.05 14.87; Ga88 2.91 4.62 15.26; N93 4.51 1.69 15.10; N94 2.02 6.27 15.14; N97 3.40 3.72 16.86; H98 4.29 2.08 16.04; H99 4.01 4.29 17.45; H100 2.59 3.52 17.45"}, "run_times": ["search for the step's paths with the learned potential PET-MAD and D3(BJ) (100 atoms): 1,438 s on 16 vCPUs (AMD EPYC).", "first guesses at the step's saddles with the learned potential PET-MAD and D3(BJ) (100 atoms): 189 s on 16 vCPUs (AMD EPYC).", "searches for saddles and their ends with a learned potential, and not DFT, 3 runs (100 atoms): 4 to 153 s each on one shared H100.", "turning groups about their bonds, with no energies: 2 s on 4 vCPUs (AMD EPYC).", "relaxations with a learned potential, and not DFT, 2 runs (100 atoms): 13 to 33 s each on one shared H100.", "checks of the proposed structures with the learned potential PET-MAD and D3(BJ), 2 runs (100 atoms): 18 to 95 s each on 8 vCPUs (AMD EPYC, Intel Xeon).", "r²SCAN+rVV10 relaxation in our DFT code, with the learned potential PET-MAD choosing the steps, 7 runs (96 to 100 atoms): 33 to 75 s each on 16 vCPUs (AMD EPYC, Intel Xeon).", "r²SCAN+rVV10 single point in our DFT code, with a search for lower electronic states, 10 runs (96 to 100 atoms): 33 to 143 s each on 16 vCPUs (AMD EPYC, AMD EPYC 9755, Intel Xeon).", "r²SCAN+rVV10 relaxation of a molecule in our DFT code, with the learned potential PET-MAD choosing the steps (4 atoms): 14 s on 8 vCPUs (AMD EPYC).", "r²SCAN+rVV10 single point of a molecule in our DFT code, with a search for lower electronic states (4 atoms): 14 s on 8 vCPUs (AMD EPYC).", "r²SCAN+rVV10 search for saddles and their ends in our DFT code, with the learned potential PET-MAD choosing the steps (100 atoms): 367 s on 16 vCPUs (Intel Xeon).", "search for the lowest product with the learned potential PET-MAD and D3(BJ) (100 atoms): 367 s on 16 vCPUs (AMD EPYC).", "rev-vdW-DF2 single point in our DFT code, with a search for lower electronic states, 2 runs (96 to 100 atoms): 40 to 79 s each on 16 vCPUs (AMD EPYC, Intel Xeon).", "RPBE single point in our DFT code, with a search for lower electronic states, 2 runs (96 to 100 atoms): 20 to 81 s each on 16 vCPUs (AMD EPYC, Intel Xeon).", "HSE06-D3(BJ) single point in our DFT code, with a search for lower electronic states (100 atoms): 15 s on one H100.", "ωB97M-V single point in our DFT code, with a search for lower electronic states (100 atoms): 23 s on one H100.", "rev-vdW-DF2 single point of a molecule in our DFT code, with a search for lower electronic states (4 atoms): 11 s on 8 vCPUs (AMD EPYC).", "RPBE single point of a molecule in our DFT code, with a search for lower electronic states (4 atoms): 7 s on 8 vCPUs (AMD EPYC).", "HSE06-D3(BJ) single point of a molecule in our DFT code, with a search for lower electronic states (4 atoms): 15 s on 8 vCPUs (AMD EPYC).", "ωB97M-V single point of a molecule in our DFT code, with a search for lower electronic states (4 atoms): 38 s on 8 vCPUs (AMD EPYC).", "HSE06-D3(BJ) single point in our DFT code, with a search for lower electronic states (96 atoms): 11 s on one H200.", "ωB97M-V single point in our DFT code, with a search for lower electronic states (96 atoms): 16 s on one H200.", "rev-vdW-DF2 single points on 3 structures in our DFT code, with a search for lower electronic states (100 atoms): 116 s on 16 vCPUs (AMD EPYC).", "RPBE single points on 3 structures in our DFT code, with a search for lower electronic states (100 atoms): 69 s on 16 vCPUs (AMD EPYC).", "HSE06-D3(BJ) single points on 3 structures in our DFT code, with a search for lower electronic states (100 atoms): 39 s on one H100.", "ωB97M-V single points on 3 structures in our DFT code, with a search for lower electronic states (100 atoms): 66 s on one H100.", "r²SCAN+rVV10 force constants by finite differences in our DFT code, 4 runs (96 to 100 atoms): 296 to 835 s each on 16 vCPUs (AMD EPYC, Intel Xeon).", "r²SCAN+rVV10 force constants by finite differences in our DFT code (4 atoms): 47 s on 8 vCPUs (AMD EPYC)."]}